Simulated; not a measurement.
{"material": "La on AlP(110)", "family": "semiconductors under one contact", "design": {"semiconductor": "AlP", "face": "(110)", "contact": "La"}, "name": "La on AlP(110)", "semiconductor": "AlP", "semiconductor_face": "(110)", "contact": "La", "contact_structure": "fcc", "contact_space_group": "Fm-3m", "spin": "none, so any magnetic order is left out", "terminating_element": null, "segregated_element": null, "method": "Periodic cells of alternating semiconductor and contact, each with two interfaces and its own orientation of the contact, which takes the strain. The learned potential PET-MAD chose each cell's endings and arrangement. Our DFT code then relaxed all but the semiconductor's middle in r²SCAN (PAW, 480 eV). A barrier joins r²SCAN's Fermi level to the bulk's HSE06 band edges through the electrostatic potential in that middle, with spin–orbit coupling in the valence edge. It and the interface energy are means of the cell's two interfaces. The interface energy is against the bulk semiconductor and the strained contact, whose strain energy is the learned potential's, at the chemical potentials given, and against the pure element for any added atoms. A relaxation has settled once its forces are under 0.12 eV/Å and the next step promises under 0.03 eV, or once they are under 0.35 eV/Å and two steps have gained under 0.03 eV.", "check_against_measurements": {"summary": "The calculated electron barriers were compared with 84 published values, for cleanly laid metals and a few silicides on 16 semiconductors, and their difference between two semiconductors under one contact was 0.42 eV off (root mean square), or 0.38 eV without two partly finished cases. Diamond, SiC, GaN and ZnO were then set aside, as their barriers had been 0.6 to 1.2 eV off in separate checks of changing the contact, and on the other eleven it was 0.30 eV off, against 0.58 eV for predicting none, with barriers that were 0.16 eV too low on average, and nearly 0.4 eV on ZnS, ZnTe and CdTe. The difference between two contacts on one III–V crystal was worse than predicting none, and so was that between two nitrides or other such compounds on Si or Ge. On Ge, counting a later comparison, six of the seven contacts that were calculated under 0.35 eV measure 0.49 to 0.60. The ordered alloys, InAs, GaSb, AlSb, AlP, BP, BAs, BeTe, CdSe, the polar faces of CdS, compound contacts on any of these but Si and Ge, hole barriers, interface energies and the effect of changing the face are unchecked.", "properties": {"electron barrier": {"bar": "missed, with an error in a change of 0.42 eV, against a bar of 0.40 and 1.50 for predicting no change, once two partly finished cases are counted", "least_change_taken_as_resolved": "0.45 eV"}}, "failed": {"a barrier's change between two contacts on one III–V crystal": "an error in a change of 0.22 eV, against a bar of 0.40 and 0.17 for predicting no change", "a barrier's change between two nitrides or other such compounds on Si or Ge": "an error in a change of 0.36 eV, against a bar of 0.40 and 0.26 for predicting no change"}}, "notes": ["every interface is clean and at 0 K; the search lets the outer 3 to 4 Å of each crystal mix, which for a reactive metal can take up most or all of the contact, as that may be only 11 Å thick", "the search is short and can miss the lowest arrangement, and the barriers have no image lowering or band bending", "the k-mesh is shifted to leave out the zone's centre, so states at a band's very edge aren't sampled; a negative barrier means that the Fermi level lies in the band, and its size is rough", "VASP supplied the band edges' small steps from the k-mesh to the true extrema, and the spin–orbit shift"], "caution": "Some of these results are doubtful; see the notes after them.", "electron_barrier_eV": 0.56, "hole_barrier_eV": 1.69, "hse06_band_gap_eV": 2.26, "interface_energy_J_per_m2": -2.48, "values_are": "means over the cells", "cells_without_a_result": 0, "barrier_standard_error_eV": 0.1, "barrier_standard_error_is": "from the 0.14 eV by which such a contact's cells usually scatter", "chemical_potentials_against_the_elements_eV": {"Al": -0.75, "P": -0.75, "La": 0.0}, "cells": [{"contact_face": "(110)", "contact_strains_percent": [3.5, 3.5], "area_angstrom2": 42.3, "formula": "Al25La15P32", "electron_barrier_eV": 0.47, "hole_barrier_eV": 1.79, "interface_energy_J_per_m2": -2.55, "depth_of_the_deepest_atom_whose_bonding_differs_from_the_bulks_angstrom": 3.9, "k_mesh": [4, 4, 1], "largest_force_eV_per_angstrom": 0.1, "relaxation_settled": true, "thickest_mixed_layer_angstrom": 4.3, "contact_atoms": 15, "contact_atoms_over_3.6_angstrom_from_the_semiconductors": 2, "structure_from_the_learned_potential": {"lattice_angstrom": [[3.869, 5.472, 0.0], [-3.869, 5.472, 0.0], [1.634, -2.652, 39.299]], "species": ["P", "P", "La", "La", "La", "La", "P", "P", "Al", "P", "P", "Al", "Al", "P", "P", "Al", "Al", "Al", "Al", "P", "P", "Al", "P", "Al", "P", "Al", "P", "Al", "P", "Al", "P", "Al", "P", "Al", "P", "Al", "P", "Al", "P", "Al", "P", "Al", "P", "Al", "P", "Al", "P", "Al", "P", "P", "P", "Al", "Al", "Al", "Al", "P", "P", "La", "P", "La", "La", "P", "P", "P", "La", "La", "La", "La", "La", "La", "La", "La"], "cartesian_positions_angstrom": [[0.021, 9.774, -16.51], [0.016, 4.297, -16.456], [-0.004, 1.57, -16.184], [0.002, 7.035, -16.142], [-1.967, 4.301, -14.315], [1.991, 4.3, -14.319], [2.067, 7.041, -13.627], [-2.049, 7.042, -13.626], [0.01, 6.258, -12.952], [0.013, 9.591, -11.731], [0.013, 4.206, -11.66], [1.925, 8.208, -11.519], [-1.9, 8.208, -11.519], [1.979, 6.82, -9.644], [-1.959, 6.82, -9.646], [0.01, 10.878, -9.734], [0.01, 5.504, -9.641], [1.947, 8.209, -7.709], [-1.934, 8.209, -7.711], [0.007, 9.56, -7.765], [0.007, 4.109, -7.741], [-3.866, 5.46, -5.806], [-1.936, 6.833, -5.805], [0.002, 5.477, -5.789], [1.943, 6.831, -5.803], [1.935, 2.736, -3.869], [0.0, 9.576, -3.869], [1.935, 8.208, -3.869], [0.0, 4.104, -3.869], [-3.869, 5.472, -1.935], [-1.935, 6.84, -1.935], [0.0, 5.472, -1.935], [1.935, 6.84, -1.935], [1.935, 2.736, 0.0], [0.0, 9.576, 0.0], [-1.935, 2.736, 0.0], [0.0, 4.104, 0.0], [-3.869, 5.472, 1.935], [-1.935, 6.84, 1.935], [0.0, 5.472, 1.935], [1.935, 6.84, 1.935], [-1.935, 8.208, 3.869], [0.0, 9.576, 3.869], [-1.935, 2.736, 3.869], [0.0, 4.104, 3.869], [-3.898, 5.476, 5.81], [-1.941, 6.797, 5.779], [0.023, 5.461, 5.771], [1.934, 6.875, 5.865], [0.078, 4.054, 7.712], [0.004, 9.663, 7.839], [-1.788, 8.086, 7.724], [1.924, 8.248, 7.834], [0.029, 6.312, 8.589], [0.083, 10.998, 9.807], [-1.896, 6.859, 9.904], [1.975, 6.973, 9.912], [1.196, 4.128, 10.516], [-0.175, 9.86, 11.96], [-0.279, 7.108, 12.554], [-0.396, 1.615, 12.738], [-0.35, 4.366, 12.774], [-2.224, 7.119, 14.78], [1.56, 7.104, 14.857], [1.796, 4.375, 14.661], [-2.342, 4.382, 14.766], [-0.289, 1.688, 16.955], [-0.35, 7.063, 17.002], [1.664, 4.474, 18.887], [-2.254, 4.3, 18.937], [-0.255, 1.662, 20.729], [-0.316, 7.11, 20.738]]}, "structure_relaxed_in_r2scan": {"lattice_angstrom": [[3.869, 5.472, 0.0], [-3.869, 5.472, 0.0], [1.616, -2.706, 39.392]], "species": ["P", "P", "La", "La", "La", "La", "P", "P", "Al", "P", "P", "Al", "Al", "P", "P", "Al", "Al", "Al", "Al", "P", "P", "Al", "P", "Al", "P", "Al", "P", "Al", "P", "Al", "P", "Al", "P", "Al", "P", "Al", "P", "Al", "P", "Al", "P", "Al", "P", "Al", "P", "Al", "P", "Al", "P", "P", "P", "Al", "Al", "Al", "Al", "P", "P", "La", "P", "La", "La", "P", "P", "P", "La", "La", "La", "La", "La", "La", "La", "La"], "cartesian_positions_angstrom": [[-0.007, 9.759, -16.492], [-0.0, 4.284, -16.429], [0.019, 1.562, -16.247], [0.017, 7.023, -16.115], [-1.98, 4.304, -14.292], [1.984, 4.302, -14.292], [2.071, 7.043, -13.638], [-2.048, 7.045, -13.639], [0.01, 6.293, -12.933], [0.006, 9.593, -11.718], [0.005, 4.216, -11.683], [1.902, 8.191, -11.542], [-1.892, 8.192, -11.543], [1.977, 6.824, -9.643], [-1.968, 6.825, -9.645], [0.005, 10.882, -9.74], [0.005, 5.511, -9.68], [1.947, 8.213, -7.725], [-1.94, 8.213, -7.726], [0.003, 9.564, -7.759], [0.003, 4.122, -7.751], [-3.867, 5.462, -5.816], [-1.937, 6.839, -5.802], [0.002, 5.476, -5.804], [1.941, 6.839, -5.802], [1.935, 2.736, -3.869], [0.0, 9.576, -3.869], [1.935, 8.208, -3.869], [0.0, 4.104, -3.869], [-3.869, 5.472, -1.935], [-1.935, 6.84, -1.935], [0.0, 5.472, -1.935], [1.935, 6.84, -1.935], [1.935, 2.736, 0.0], [0.0, 9.576, 0.0], [-1.935, 2.736, 0.0], [0.0, 4.104, 0.0], [-3.869, 5.472, 1.935], [-1.935, 6.84, 1.935], [0.0, 5.472, 1.935], [1.935, 6.84, 1.935], [-1.935, 8.208, 3.869], [0.0, 9.576, 3.869], [-1.935, 2.736, 3.869], [0.0, 4.104, 3.869], [-3.894, 5.482, 5.817], [-1.94, 6.797, 5.758], [0.032, 5.474, 5.802], [1.946, 6.879, 5.842], [0.083, 4.028, 7.712], [0.014, 9.648, 7.828], [-1.764, 8.065, 7.708], [1.909, 8.211, 7.836], [0.052, 6.236, 8.596], [0.119, 10.968, 9.8], [-1.878, 6.848, 9.822], [1.972, 6.927, 9.87], [1.29, 4.083, 10.526], [-0.088, 9.842, 11.988], [-0.349, 7.087, 12.508], [-0.467, 1.601, 12.72], [-0.261, 4.34, 12.771], [-2.304, 7.108, 14.75], [1.482, 7.109, 14.854], [1.808, 4.366, 14.706], [-2.251, 4.382, 14.766], [-0.319, 1.733, 16.946], [-0.418, 6.98, 17.001], [1.66, 4.516, 18.962], [-2.147, 4.221, 18.975], [-0.289, 1.675, 20.837], [-0.336, 7.148, 20.821]]}}, {"contact_face": "(110)", "contact_strains_percent": [3.5, 3.5], "area_angstrom2": 63.5, "formula": "Al35La23P43", "electron_barrier_eV": 0.66, "hole_barrier_eV": 1.6, "interface_energy_J_per_m2": -2.4, "rough_electron_barriers_at_the_semiconductors_upper_and_lower_faces_from_the_field_in_its_middle_eV": [0.52, 0.8], "k_mesh": [4, 4, 1], "largest_force_eV_per_angstrom": 0.115, "relaxation_settled": true, "thickest_mixed_layer_angstrom": 4.5, "contact_atoms": 23, "contact_atoms_over_3.6_angstrom_from_the_semiconductors": 1, "structure_from_the_learned_potential": {"lattice_angstrom": [[3.869, 5.472, 0.0], [-7.738, 5.472, 0.0], [-2.257, 4.402, 38.11]], "species": ["P", "P", "La", "La", "P", "La", "La", "La", "P", "P", "Al", "P", "P", "Al", "P", "Al", "Al", "Al", "Al", "Al", "P", "P", "P", "Al", "P", "Al", "P", "Al", "P", "Al", "P", "Al", "P", "Al", "P", "Al", "P", "Al", "P", "Al", "P", "Al", "P", "Al", "P", "Al", "P", "Al", "P", "Al", "P", "Al", "P", "Al", "P", "Al", "P", "Al", "P", "Al", "P", "Al", "P", "Al", "P", "P", "P", "P", "Al", "Al", "Al", "Al", "Al", "Al", "P", "P", "P", "Al", "P", "La", "La", "La", "La", "P", "P", "P", "La", "La", "P", "La", "La", "La", "La", "La", "La", "La", "La", "La", "La", "La", "La"], "cartesian_positions_angstrom": [[1.741, 6.704, -15.536], [-3.938, 6.806, -14.955], [2.63, 4.051, -14.59], [-2.936, 3.98, -14.551], [0.087, 3.137, -13.315], [-5.901, 6.079, -12.704], [-2.312, 7.626, -12.424], [1.697, 6.86, -12.346], [-3.88, 4.13, -11.855], [-4.264, 9.85, -11.786], [1.182, 3.604, -11.221], [-5.842, 6.958, -9.853], [-1.86, 6.744, -9.733], [-3.822, 5.405, -9.803], [-1.899, 1.526, -9.559], [3.8, 5.546, -9.652], [0.146, 5.438, -9.595], [-1.912, 8.135, -7.801], [-5.794, 8.199, -7.758], [-1.935, 2.826, -7.657], [-3.838, 9.54, -7.8], [-3.917, 4.131, -7.788], [0.04, 4.111, -7.651], [-3.876, 5.47, -5.815], [-1.937, 6.84, -5.812], [-7.737, 5.452, -5.828], [-5.804, 6.831, -5.826], [0.014, 5.501, -5.759], [-1.922, 1.379, -5.789], [-1.935, 8.208, -3.869], [-3.869, 4.104, -3.869], [1.935, 2.736, -3.869], [-3.869, 9.576, -3.869], [-1.935, 2.736, -3.869], [0.0, 4.104, -3.869], [-3.869, 5.472, -1.935], [-1.935, 6.84, -1.935], [-7.738, 5.472, -1.935], [-5.804, 6.84, -1.935], [0.0, 5.472, -1.935], [-1.935, 1.368, -1.935], [-1.935, 8.208, 0.0], [-3.869, 4.104, 0.0], [-5.804, 8.208, 0.0], [-3.869, 9.576, 0.0], [-1.935, 2.736, 0.0], [0.0, 4.104, 0.0], [-3.869, 5.472, 1.935], [-1.935, 6.84, 1.935], [-7.738, 5.472, 1.935], [-5.804, 6.84, 1.935], [0.0, 5.472, 1.935], [-1.935, 1.368, 1.935], [-1.935, 8.208, 3.869], [-3.869, 4.104, 3.869], [-5.804, 8.208, 3.869], [-3.869, 9.576, 3.869], [-1.935, 2.736, 3.869], [0.0, 4.104, 3.869], [-3.869, 5.47, 5.793], [-1.942, 6.838, 5.81], [-7.732, 5.495, 5.785], [-5.789, 6.854, 5.831], [-0.019, 5.464, 5.772], [-1.954, 1.353, 5.824], [-0.041, 4.044, 7.664], [-3.861, 9.626, 7.743], [-3.865, 4.074, 7.741], [-1.961, 8.22, 7.723], [-5.785, 8.247, 7.756], [-1.954, 2.647, 7.807], [-0.138, 5.48, 9.5], [-3.716, 10.956, 9.684], [-3.851, 5.478, 9.635], [-1.988, 7.003, 9.751], [-5.815, 7.068, 9.807], [1.871, 6.785, 9.841], [-1.71, 5.044, 11.561], [-3.202, 9.959, 11.82], [-0.327, 2.082, 12.252], [-0.343, 8.348, 12.007], [1.596, 4.673, 12.056], [-4.194, 6.892, 12.32], [1.386, 6.693, 14.092], [-4.16, 4.776, 14.309], [1.782, 2.73, 14.31], [-3.144, 9.909, 14.692], [-1.374, 5.472, 14.656], [-2.228, 7.773, 16.487], [1.431, 4.676, 16.445], [-3.34, 2.909, 16.3], [-4.76, 6.601, 16.457], [-1.517, 5.788, 18.544], [-3.064, 9.592, 18.716], [-0.353, 1.998, 18.378], [-4.877, 7.176, 20.064], [1.324, 5.246, 20.154], [-3.862, 3.832, 20.12], [-0.782, 2.585, 21.708], [-1.679, 6.343, 22.108], [-3.208, 10.486, 22.259]]}, "structure_relaxed_in_r2scan": {"lattice_angstrom": [[3.869, 5.472, 0.0], [-7.738, 5.472, 0.0], [-2.21, 4.002, 38.534]], "species": ["P", "P", "La", "La", "P", "La", "La", "La", "P", "P", "Al", "P", "P", "Al", "P", "Al", "Al", "Al", "Al", "Al", "P", "P", "P", "Al", "P", "Al", "P", "Al", "P", "Al", "P", "Al", "P", "Al", "P", "Al", "P", "Al", "P", "Al", "P", "Al", "P", "Al", "P", "Al", "P", "Al", "P", "Al", "P", "Al", "P", "Al", "P", "Al", "P", "Al", "P", "Al", "P", "Al", "P", "Al", "P", "P", "P", "P", "Al", "Al", "Al", "Al", "Al", "Al", "P", "P", "P", "Al", "P", "La", "La", "La", "La", "P", "P", "P", "La", "La", "P", "La", "La", "La", "La", "La", "La", "La", "La", "La", "La", "La", "La"], "cartesian_positions_angstrom": [[1.835, 6.692, -15.646], [-3.873, 6.83, -15.001], [2.738, 4.102, -14.562], [-3.068, 3.863, -14.6], [0.116, 3.2, -13.394], [-5.867, 6.138, -12.73], [-2.275, 7.678, -12.423], [1.757, 7.053, -12.339], [-3.91, 4.159, -11.854], [-4.275, 9.919, -11.789], [1.175, 3.658, -11.273], [-5.853, 6.994, -9.867], [-1.87, 6.735, -9.729], [-3.832, 5.407, -9.813], [-1.93, 1.472, -9.534], [3.812, 5.557, -9.657], [0.113, 5.414, -9.59], [-1.918, 8.133, -7.814], [-5.799, 8.2, -7.767], [-1.952, 2.815, -7.662], [-3.837, 9.547, -7.801], [-3.929, 4.13, -7.792], [0.023, 4.094, -7.643], [-3.879, 5.466, -5.825], [-1.944, 6.843, -5.815], [-7.735, 5.453, -5.835], [-5.802, 6.836, -5.827], [0.005, 5.5, -5.768], [-1.927, 1.375, -5.783], [-1.935, 8.208, -3.869], [-3.869, 4.104, -3.869], [1.935, 2.736, -3.869], [-3.869, 9.576, -3.869], [-1.935, 2.736, -3.869], [0.0, 4.104, -3.869], [-3.869, 5.472, -1.935], [-1.935, 6.84, -1.935], [-7.738, 5.472, -1.935], [-5.804, 6.84, -1.935], [0.0, 5.472, -1.935], [-1.935, 1.368, -1.935], [-1.935, 8.208, 0.0], [-3.869, 4.104, 0.0], [-5.804, 8.208, 0.0], [-3.869, 9.576, 0.0], [-1.935, 2.736, 0.0], [0.0, 4.104, 0.0], [-3.869, 5.472, 1.935], [-1.935, 6.84, 1.935], [-7.738, 5.472, 1.935], [-5.804, 6.84, 1.935], [0.0, 5.472, 1.935], [-1.935, 1.368, 1.935], [-1.935, 8.208, 3.869], [-3.869, 4.104, 3.869], [-5.804, 8.208, 3.869], [-3.869, 9.576, 3.869], [-1.935, 2.736, 3.869], [0.0, 4.104, 3.869], [-3.861, 5.473, 5.796], [-1.936, 6.851, 5.808], [-7.735, 5.493, 5.8], [-5.789, 6.857, 5.833], [-0.012, 5.467, 5.782], [-1.947, 1.367, 5.832], [-0.028, 4.054, 7.67], [-3.866, 9.616, 7.749], [-3.85, 4.076, 7.723], [-1.952, 8.231, 7.736], [-5.788, 8.225, 7.791], [-1.936, 2.653, 7.84], [-0.116, 5.513, 9.491], [-3.71, 10.91, 9.716], [-3.816, 5.453, 9.621], [-1.97, 7.008, 9.746], [-5.805, 7.014, 9.823], [1.898, 6.791, 9.875], [-1.697, 4.927, 11.491], [-3.233, 9.879, 11.845], [-0.308, 1.924, 12.415], [-0.313, 8.265, 12.052], [1.553, 4.578, 12.023], [-4.168, 6.856, 12.326], [1.356, 6.555, 14.11], [-4.18, 4.695, 14.374], [1.833, 2.697, 14.306], [-3.144, 9.702, 14.752], [-1.427, 5.493, 14.606], [-2.178, 7.544, 16.563], [1.402, 4.577, 16.45], [-3.27, 2.794, 16.37], [-4.857, 6.584, 16.506], [-1.504, 5.572, 18.603], [-2.862, 9.41, 18.642], [-0.517, 1.841, 19.095], [-4.842, 6.838, 20.506], [1.503, 4.972, 20.51], [-3.812, 3.475, 20.391], [-0.642, 2.336, 22.31], [-1.554, 5.971, 22.419], [-3.074, 10.009, 22.586]]}}], "notes_on_the_results": {"notes": ["in cells 1 and 2 the two interfaces together are rich in the semiconductor's anions, as the search could choose among a face's endings and add atoms; a real contact with fewer to draw on could have another barrier", "the chemical potentials given are in the middle of the range that the two crystals allow; the search could add or remove atoms at those, as if from a reservoir, and the interface energy includes what that gained; had the two crystals been their only source, with pure elements left over, the same cells would give about −1.6 J/m², or less if those elements reacted in turn", "in all of its cells the two crystals have mixed, so the interface isn't abrupt: the barrier there is that of the mixed layer found, and not of the contact's own crystal and face, and the interface energy includes the heat of that reaction, as far as this thin cell and short search let it go"]}, "run_times": ["structure search with the learned potential PET-MAD, 5 runs (72 to 137 atoms): 362 to 570 s each on 16 vCPUs (AMD EPYC).", "r²SCAN relaxation in our DFT code, 2 runs (72 to 101 atoms): 41 to 189 s each on 16 vCPUs (AMD EPYC).", "r²SCAN single point in our DFT code (72 atoms): 162 s on 16 vCPUs (Intel Xeon).", "r²SCAN single point in our DFT code (101 atoms): 68 s on 16 vCPUs (AMD EPYC)."]}